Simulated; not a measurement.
{"formula": "CuZnCr4S8", "space_group": "F-43m", "property": "lattice thermal conductivity", "of": {"temperature_K": 300}, "method": {"name": "the phonons' Boltzmann equation with three-phonon, four-phonon and isotope scattering but none by electrons or spins, and wave-like tunnelling between branches, on forces from r²SCAN", "program": "The DFT code, phono3py 4.13 and FourPhonon 1.3, with our own scripts for the force constants", "known_error": "In our test on six metals, against the lattice's part in published calculations that have the electrons' scattering, three came within 15% and three were about 2 to 4 times too high, and four carbides and nitrides that we checked for their high values were 4 to 9 times too high."}, "notes": ["The conductivity is a mean over directions, for the perfect lattice as it is at 0 K, whether or not that survives to this temperature.", "The force constants were fitted to the forces in 56 randomly displaced supercells, without the long-range forces of Born charges, which need a gap.", "The forces are those of the ferromagnetic state that was calculated, at 0 K. Heat that the spins carry is left out, and so is their scattering of phonons. That scattering would lower the lattice's part, above all where the spins are disordered.", "In r²SCAN the crystal has no gap, or one of under 0.1 eV. Heat that electrons carry, which is most of a good metal's, is left out, and so is their scattering of phonons. In our test, InAs, InSb and black phosphorus, whose calculated gaps are under 0.1 eV, came within 13% of their measured conductivities. Cu, TiC and θ-TaN came within 15% of the lattice's part in published calculations that have that scattering, but W was 4 times as high. Al was about 2 to 3.5 times as high as published even without it. TiN, HfN, TaC and NbC, which were checked for their high values, were 4 to 9 times as high as published lattice parts.", "The strongest bonds set the cubic forces' share, which says little of a loosely held atom.", "The carriers' medians are weighted by the heat that each mode carries, and that of the free path needn't be the product of the other two. These medians follow whichever modes still carry the heat, so more scattering can raise them.", "Branches are counted from the lowest at each wavevector.", "The phonons' mesh has 729 wavevectors, and a listed mode's share of the heat is that of all its equivalent wavevectors together. The modes nearest Γ also stand for the longer waves that the mesh misses, so their shares, and those of the lowest frequencies, depend on the mesh.", "Tunnelling between branches is in the conductivity, and is left out of the shares of the heat and of the medians.", "The crystal is taken as perfectly ordered, and any mixing of its elements on one kind of site, as in a solid solution, would usually lower the conductivity, and greatly if their masses differ widely.", "An element's sites are numbered in the order in which the structure lists them.", "The heat capacity and the diffusivity too are the vibrations' alone.", "The supercells' electrons are smeared by 0.2 eV, which weakens any anomaly that comes from the Fermi surface.", "Wavevectors q are in the reciprocal axes of the conventional cell.", "The remaining notes are on the crystal's structure and ground state.", "Without a U, r²SCAN can turn an insulating sulfide or selenide with moments into a metal, as r²SCAN did GaV₄S₈ in our tests, though most such metals had no gap in HSE06 either.", "r²SCAN can give a metal moments that are too large, or that the real one lacks, and can choose the wrong order."], "caution": "Some of these results are doubtful; see the notes after them.", "values": {"conductivity_W_per_m_K": 16, "isotopically_pure_conductivity_W_per_m_K": 16, "conductivity_in_100_nm_grains_W_per_m_K": 6.6, "frequency_below_which_heat_is_carried_in_100_nm_grains_cm-1": {"50%": 79, "90%": 173}, "percent_of_heat_by_the_lowest_three_branches_in_100_nm_grains": 71, "lattice_thermal_diffusivity_mm2_per_s": 7.5, "isochoric_heat_capacity_MJ_per_m3_K": 2.1, "heat_carriers": {"median_free_path_nm": 170, "median_speed_km_per_s": 3.0, "median_lifetime_ps": 52, "percent_of_heat_capacity_that_carries_half_the_heat": 0.7}, "frequency_below_which_heat_is_carried_cm-1": {"50%": 51, "90%": 134}, "percent_of_heat_by_frequency_cm-1": {"0 to 20": 10, "20 to 40": 32, "40 to 60": 16, "60 to 80": 18, "80 to 100": 8, "100 to 120": 5, "120 to 140": 2, "140 to 160": 3, "160 to 180": 2, "over 180": 4}, "percent_of_heat_by_branch": {"1": 30, "2": 34, "3": 22, "4": 2, "5": 1, "6": 0, "7 to 42": 10}, "modes_that_carry_the_most_heat": [{"branch": 3, "at": "q = (1/9, 1/9, 1/9)", "equivalent_wavevectors": 8, "frequency_cm-1": 40, "speed_km_per_s": 6.1, "lifetime_ps": 99, "percent_of_heat": 8.0}, {"branch": 1, "at": "q = (1/9, 1/9, 1/9)", "equivalent_wavevectors": 8, "frequency_cm-1": 20, "speed_km_per_s": 3.0, "lifetime_ps": 260, "percent_of_heat": 5.2}, {"branch": 2, "at": "q = (1/9, 1/9, 1/9)", "equivalent_wavevectors": 8, "frequency_cm-1": 20, "speed_km_per_s": 3.0, "lifetime_ps": 260, "percent_of_heat": 5.2}, {"branch": 2, "at": "q = (2/9, 0, 0)", "equivalent_wavevectors": 6, "frequency_cm-1": 25, "speed_km_per_s": 3.2, "lifetime_ps": 290, "percent_of_heat": 4.6}, {"branch": 1, "at": "q = (2/9, 0, 0)", "equivalent_wavevectors": 6, "frequency_cm-1": 25, "speed_km_per_s": 3.2, "lifetime_ps": 290, "percent_of_heat": 4.6}, {"branch": 1, "at": "q = (1/3, 1/9, 1/9)", "equivalent_wavevectors": 24, "frequency_cm-1": 39, "speed_km_per_s": 3.0, "lifetime_ps": 100, "percent_of_heat": 4.1}, {"branch": 2, "at": "q = (1/3, 1/9, 1/9)", "equivalent_wavevectors": 24, "frequency_cm-1": 39, "speed_km_per_s": 3.2, "lifetime_ps": 78, "percent_of_heat": 3.6}, {"branch": 3, "at": "q = (2/9, 0, 0)", "equivalent_wavevectors": 6, "frequency_cm-1": 44, "speed_km_per_s": 5.8, "lifetime_ps": 64, "percent_of_heat": 3.3}], "heat_capacity_weighted_anharmonic_linewidth_percent_of_frequency": 0.87, "cubic_forces_at_classical_thermal_displacements_percent_of_harmonic": 17, "four_phonon_percent_of_heat_carrying_phonons_scattering": 5, "tunnelling_percent_of_conductivity": 1}, "structure": {"cell": {"a": 9.923}, "sites": [["Cu", "4a", 0, 0, 0], ["Zn", "4c", 0.25, 0.25, 0.25], ["Cr", "16e", 0.6265, 0.6265, 0.6265], ["S", "16e", 0.3845, 0.3845, 0.3845], ["S", "16e", 0.8675, 0.8675, 0.8675]], "relaxed_in": "r²SCAN", "starting_structure": "a guess, made by putting other elements into another crystal's structure, and relaxing or resizing it with learned potentials"}, "ground_state": {"method": "r²SCAN", "program": "dft", "energy_above_hull_meV_per_atom": 9, "magnetic_order": "ferromagnetic"}, "notes_on_the_results": {"notes": ["Its phonons live so long that scattering by electrons, which is left out, may well dominate. So the conductivity may be several times too high, and fall too fast with temperature.", "The conductivity would be 6% higher without four-phonon scattering, and unchanged in the relaxation-time approximation.", "Our own correction for the longest sound waves, which phono3py's mesh samples poorly, gives 15% of the conductivity.", "The grains' walls are taken to scatter every phonon. The conductivity in grains includes 0.21 W/(m K) of tunnelling, which was calculated again with the walls' scattering added to the modes' widths.", "By the fitted force constants, the lowest optical mode at Γ is 124 cm⁻¹, with 39% of its kinetic energy on Cu, 25% on Cr, 23% on S (12% on S2 and 11% on S1) and 13% on Zn; and the lowest mode of the waves that double the cell, at L, is 74 cm⁻¹, moving the atoms mostly across the wavevector, with 43% of its kinetic energy on S (22% on S1 and 21% on S2), 39% on Cr and 11% on Zn. A mode can be low because its atoms are heavy, so these shares needn't show which atom is held most loosely.", "A separate calculation of its harmonic spectrum, by frozen waves, found no imaginary mode at its own wavevectors.", "The remaining notes are on the crystal's structure and ground state.", "The ground state's Fermi level lies about 0.2 eV below a gap of about 0.7 eV, with 1 hole between them for every 14 atoms."]}, "run_times": {"this_property": ["Drawing of randomly displaced supercells: 2 s on 4 vCPUs (AMD EPYC).", "r²SCAN single point, 60 runs (spin-polarised): from 28 s (42 atoms, 24 k-points) to 2.9 min (70 atoms, 50 k-points) on 16 vCPUs (AMD EPYC), summing to 56 min.", "phono3py and FourPhonon, phonon Boltzmann transport with three-phonon scattering and randomly sampled four-phonon processes, after a fit of force constants to given forces (14 atoms, 729 three-phonon q-points): 2.7 min on 16 vCPUs (AMD EPYC).", "Together these used 16 vCPU-hours."]}}